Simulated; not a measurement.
{"title": "an adsorbed Cu atom taking F from the terrace, and leaving as CuF, on Cu(100) with 1 F on the cell's terrace", "sort": "a metal adatom's uptake of a ligand, and its desorption", "process": "chemical etching, by neutral molecules or atoms in a vacuum, with no ions, light or solvent", "equation": "*Cu + *F → CuF(g)", "notation": "A star marks an atom or group that is bound to the metal, and (g) one molecule in the gas. The adatom is written with every ligand that touches it, whether or not that also touches the terrace.", "surface": "Cu(100), with one Cu adatom as *Cu, and 1 further F on the terrace in each cell (1.0 per nm²). A learned potential relaxed 132 arrangements, and DFT 1 of the lowest that have just those ligands on the adatom, a further F near it and a whole terrace. The lowest that kept those ligands and the terrace in DFT is used, and another form may be lower.", "series": [{"series": "A metal's adatom takes a ligand from the terrace and desorbs (the element that it takes: F; the atoms of that element that it already has: 0; its other ligands, which are O atoms: 0; the atoms of that element on the cell's terrace: 1)", "what_changes": "the metal and its face", "here": "Cu on Cu(100)"}, {"series": "A metal's adatom takes a ligand from the terrace and desorbs (the metal and its face: Cu on Cu(100); the atoms of that element that it already has: 0; its other ligands, which are O atoms: 0; the atoms of that element on the cell's terrace: 1)", "what_changes": "the element that it takes", "here": "F"}, {"series": "A metal's adatom takes a ligand from the terrace and desorbs (the metal and its face: Cu on Cu(100); the element that it takes: F; its other ligands, which are O atoms: 0; the atoms of that element on the cell's terrace: 1)", "what_changes": "the atoms of that element that it already has", "here": 0}], "method": {"slab": "The slab was cut from the bulk crystal, with 4 atomic layers. The lowest 2 are held at the bulk's places. For this record DFT relaxed all but the 32 held atoms of the slab's 66 (Cu₆₅F), in a periodic cell of 10.07 by 10.07 Å at 90° (1.01 nm²) that is 20 Å high.", "dft": "Plane-wave PAW DFT, with a cutoff of 570 eV (around which the plane waves fade out), a 4×4 mesh of k-points shifted from Γ by 0.5 and 0.5 of a step, Gaussian smearing of 0.2 eV and a dipole correction. Each gas is one molecule in a box, at the same cutoff. Structures were converged on r²SCAN+rVV10's own forces, to 0.03 eV/Å unless a doubt says otherwise, by our optimiser, in which a learned potential only chooses the next point. Each energy is then a single point with a search for lower electronic states, magnetic ones included. The values in rev-vdW-DF2 and RPBE are such single points on r²SCAN+rVV10's structures, and not those methods' own minima or saddles. RPBE has no dispersion term, so can put a state that dispersion binds, as it does a large adsorbed molecule, far too high.", "search": "Paths were searched with the potential PET-MAD (PET-MAD-S 1.6, learned from r²SCAN without spin), with D3(BJ) added. From 2 choices of reacting atoms it relaxed 97 poses with the bonds half made, tried to climb from 4 of them to saddles, and drove the bonds from 10 other starts, and found 9 paths, repeats included. The choices were of these sorts: with F pulled along the terrace; with F pulled off the terrace. 5 of the lowest paths were then tried in DFT. The record gives the lowest, preferring those without side reactions. Each saddle has a negative curvature in DFT, and was followed down on both sides. A lower path, or another reaction altogether, may exist. Beside those counts, a second search from 23 new starts, with another learned potential, offered DFT two further paths. The path leaves out a move of over 1 Å on the terrace. So a learned potential tried 195 hops, turns and uptakes, in search of a whole route, with any minima that the terrace's symmetry or an exchange of like atoms relates taken as one. DFT sized 1 route, by a few steps of relaxation at new minima, and across the proposed modes of new saddles.", "zero_point_terms": "They are harmonic, from the vibrations of 8 atoms at and around the reacting bonds, with all the others held.", "warnings": "The optimiser's points go through the program's interface for dynamics, which can warn of a trajectory's energy whenever the search jumps to an unrelated structure. A real change of electronic state at a given structure shows against its single point, and is then listed as a doubt."}, "known_errors": ["This sort of step hasn't been checked against measurements. In a related check of 14 measured bonds of H, O, Cl and I atoms to metals, r²SCAN+rVV10 overbound by a mean 12% (28% in the four with a halogen), where RPBE erred by 5%.", "In 25 such steps whose site and path were searched again, from other seeds and harder, the barrier moved by a mean 0.09 eV (16%). It fell by 0.1 to 0.2 eV in four, and rose by 0.1 to 0.5 eV in six. ", "Energies are electronic ones, extrapolated to no smearing, with no zero-point, thermal or entropy terms and no spin–orbit coupling. They hold for this slab and coverage, and the slab's size wasn't varied for this case.", "The adatom stands for one that a step edge, an ion or earlier etching has supplied, and the cost of making it isn't included. Real metals often etch through a thicker reacted layer, or as dimers and trimers, which weren't calculated."], "reacting_bonds": {"mechanism_searched": "The adatom binds one more F, which may also stay bound to the terrace. The path ends at the adsorbed CuF, if that has a minimum, and the desorption is then given only as an energy.", "bonds_to_form": ["Cu65–F66"], "bonds_free_to_break_or_stay": ["Cu63–F66"]}, "outcome": "One saddle was found on the path. The step's largest rise is from the surface before the step to the products apart. The barrier counts from before a move of 1.9 Å to the path's start, whose own saddle wasn't located. At the path's end the new ligand is on 1 terrace atom.", "values": [{"quantity": "barrier", "definition": "The energy of the saddle less that of the surface before the step. The path itself starts 0.10 eV above the latter, and no saddle between those two was converged.", "eV": {"r²SCAN+rVV10": 0.21, "rev-vdW-DF2": 0.22, "RPBE": 0.21}, "agreement": "The slab's 2 methods with dispersion span 0.01 eV, or 5% of r²SCAN+rVV10's value.", "zero_point_term_to_add_eV": {"r²SCAN+rVV10": -0.02}}, {"quantity": "reverse barrier", "definition": "The energy of the saddle less that of the path's end.", "eV": {"r²SCAN+rVV10": 0.16, "rev-vdW-DF2": 0.16, "RPBE": 0.19}, "agreement": "The slab's 2 methods with dispersion span 0.00 eV, or 0% of r²SCAN+rVV10's value.", "zero_point_term_to_add_eV": {"r²SCAN+rVV10": -0.02}}, {"quantity": "largest rise", "definition": "Each method's own largest rise from one state to a later one, between the reactants and the products, among the states that it calculated. In r²SCAN+rVV10 it's from the surface before the step to the products apart.", "eV": {"r²SCAN+rVV10": 3.33, "rev-vdW-DF2": 2.74, "RPBE": 2.03}, "agreement": "The slab's 2 methods with dispersion span 0.59 eV, or 18% of r²SCAN+rVV10's value.", "zero_point_term_to_add_eV": {"r²SCAN+rVV10": -0.03}}, {"quantity": "reaction energy", "definition": "The energy of the products apart less that of the surface before the step. It's negative where the step releases energy. The surface after was relaxed from this path's end, and may not be in its lowest form.", "eV": {"r²SCAN+rVV10": 3.33, "rev-vdW-DF2": 2.74, "RPBE": 2.03}, "agreement": "The slab's 2 methods with dispersion agree on the sign, and span 0.59 eV, or 18% of r²SCAN+rVV10's value. RPBE, without dispersion, has the same sign as r²SCAN+rVV10.", "zero_point_term_to_add_eV": {"r²SCAN+rVV10": -0.03}}, {"quantity": "reaction energy before anything leaves", "definition": "The energy of the path's end less that of the surface before the step. The path's end may not be the adsorbed product's lowest form.", "eV": {"r²SCAN+rVV10": 0.06, "rev-vdW-DF2": 0.06, "RPBE": 0.02}, "agreement": "The slab's 2 methods with dispersion agree on the sign, and span 0.00 eV.", "zero_point_term_to_add_eV": {"r²SCAN+rVV10": 0.0}}, {"quantity": "desorption energy of what leaves", "definition": "The energy of the products apart less that of the path's end. It includes the surface's relaxation afterwards, and no barrier to it was searched for. The path's end may not be the adsorbed product's lowest form.", "eV": {"r²SCAN+rVV10": 3.27, "rev-vdW-DF2": 2.68, "RPBE": 2.01}, "agreement": "The slab's 2 methods with dispersion agree on the sign, and span 0.59 eV, or 18% of r²SCAN+rVV10's value. RPBE, without dispersion, has the same sign as r²SCAN+rVV10.", "zero_point_term_to_add_eV": {"r²SCAN+rVV10": -0.04}}], "rate_constants": {"about": "log₁₀ of rates in s⁻¹ over one saddle at one site, by harmonic transition-state theory. Each takes its method's energies, and r²SCAN+rVV10's quantum vibrations of the atoms that the zero-point terms cover, with those under 50 cm⁻¹ raised to that. The spread is that of the methods with dispersion. It isn't the whole error, since tunnelling, other paths, anharmonic motion and the other atoms' entropy are left out. None is given where a barrier is too low for the theory, or from a molecule that the method binds by under 3kT. They haven't been checked against measurements, and aren't rates of growth or etching.", "tables": [{"of": "From the surface before the step over the saddle. The products lie above this saddle, so the whole step can be far slower.", "rates": [{"celsius": 25, "log10_per_second": {"r²SCAN+rVV10": 9.2, "rev-vdW-DF2": 9.1, "RPBE": 9.2}, "spread_in_decades": 0.1}, {"celsius": 250, "log10_per_second": {"r²SCAN+rVV10": 10.7, "rev-vdW-DF2": 10.7, "RPBE": 10.7}, "spread_in_decades": 0.0}, {"celsius": 600, "log10_per_second": {"r²SCAN+rVV10": 11.5, "rev-vdW-DF2": 11.5, "RPBE": 11.5}, "spread_in_decades": 0.0}]}, {"of": "Backwards from the path's end over the saddle.", "rates": [{"celsius": 25, "log10_per_second": {"r²SCAN+rVV10": 10.2, "rev-vdW-DF2": 10.2, "RPBE": 9.7}, "spread_in_decades": 0.0}, {"celsius": 250, "log10_per_second": {"r²SCAN+rVV10": 11.3, "rev-vdW-DF2": 11.3, "RPBE": 11.0}, "spread_in_decades": 0.0}, {"celsius": 600, "log10_per_second": {"r²SCAN+rVV10": 11.9, "rev-vdW-DF2": 11.9, "RPBE": 11.7}, "spread_in_decades": 0.0}]}]}, "notes": ["A separate search found no form of the adsorbed product that lies more than 0.05 eV below the path's end in r²SCAN+rVV10."], "states": {"about": "All of these are r²SCAN+rVV10's, unless a key names another method. An atom's number is its place in the cell, and a bonded neighbour is any atom within about 1.3 times the sum of the covalent radii, which at a saddle can be a mere contact. Energies count from the surface before the step, with any arriving gas far away. An imaginary wavenumber is from DFT's curvature along a direction that the optimiser's model gave, so its size is a lower limit. Where a molecule has no bound empty level, its LUMO is a state of its box. A d band's centre is taken from 10 eV below the Fermi level to 5 eV above. The dipole is the whole cell's, and is positive where its positive end is on top.", "in_order": [{"state": "the surface before the step", "is": "a minimum", "energy_eV": 0.0, "lengths_Å": {"Cu65–F66": 3.84, "Cu63–F66": 1.95}, "bonded_neighbours_Å": {"Cu63": "F66 1.95, 8 Cu at 2.47 to 2.65", "Cu65": "Cu61 2.38, Cu49 2.38, Cu50 2.39, Cu62 2.39", "F66": "Cu63 1.95, Cu51 1.95"}, "bader_charges_e": {"Cu63": 0.25, "Cu65": 0.0, "F66": -0.72}, "work_function_eV": 4.72, "d_band_centres_from_the_fermi_level_eV": {"Cu63": -2.46, "Cu65": -2.23}, "dipole_e_Å": -0.04}, {"state": "the path's start", "is": "a minimum", "energy_eV": 0.1, "lengths_Å": {"Cu65–F66": 3.12, "Cu63–F66": 1.94}, "other_bonds_since_the_reactants": "Cu62–F66 formed, and Cu51–F66 parted"}, {"state": "the saddle", "is": "a saddle", "energy_eV": 0.21, "lengths_Å": {"Cu65–F66": 2.19, "Cu63–F66": 2.25}, "angles_deg": {"Cu63–F66–Cu65": 132}, "imaginary_wavenumber_per_cm": 120, "bonded_neighbours_Å": {"Cu63": "8 Cu at 2.52 to 2.58", "Cu65": "F66 2.19, Cu62 2.35, Cu50 2.37, Cu49 2.41, Cu61 2.45", "F66": "Cu62 2.02, Cu65 2.19"}, "bader_charges_e": {"Cu63": 0.18, "Cu65": 0.19, "F66": -0.74}, "work_function_eV": 4.72, "dipole_e_Å": -0.04, "other_bonds_since_the_reactants": "Cu62–F66 formed, and Cu51–F66 parted"}, {"state": "the path's end", "is": "a minimum", "energy_eV": 0.06, "lengths_Å": {"Cu65–F66": 1.89, "Cu63–F66": 3.38}, "bonded_neighbours_Å": {"Cu63": "8 Cu at 2.46 to 2.52", "Cu65": "F66 1.89, Cu49 2.34, Cu50 2.40, Cu61 2.40, Cu62 2.44", "F66": "Cu65 1.89, Cu62 2.03"}, "bader_charges_e": {"Cu63": 0.01, "Cu65": 0.3, "F66": -0.72}, "work_function_eV": 4.95, "dipole_e_Å": -0.16, "other_bonds_since_the_reactants": "Cu62–F66 formed, and Cu51–F66 parted"}, {"state": "the surface after the step", "is": "a minimum", "bonded_neighbours_Å": {"Cu63": "8 Cu at 2.49 to 2.52"}, "bader_charges_e": {"Cu63": -0.02}, "work_function_eV": 4.66, "dipole_e_Å": 0.01}, {"state": "the leaving gas", "is": "a molecule of CuF", "lengths_Å": {"Cu65–F66": 1.72}, "bonded_neighbours_Å": {"Cu65": "F66 1.72", "F66": "Cu65 1.72"}, "bader_charges_e": {"Cu65": 0.66, "F66": -0.66}, "homo_lumo_gap_eV": {"r²SCAN+rVV10": 2.27}}]}, "structures": {"about": "Positions in Å of the reacting groups and the atoms that hold them, with the vacuum along +z. The minima and saddles are r²SCAN+rVV10's. The slab is periodic in its plane, so two bonded atoms may be printed a cell apart.", "the path's start": "Cu49 5.07 4.99 11.33; Cu50 5.08 7.54 11.33; Cu61 2.52 5.02 11.34; Cu62 2.49 7.53 11.42; Cu63 2.52 10.16 11.41; Cu65 3.86 6.22 12.92; F66 2.26 8.89 12.86", "the saddle": "Cu49 5.03 5.05 11.39; Cu50 5.10 7.57 11.27; Cu61 2.52 4.99 11.37; Cu62 2.40 7.53 11.29; Cu63 2.55 10.05 11.43; Cu65 3.77 6.46 12.88; F66 2.91 8.47 13.00", "the path's end": "Cu49 5.08 4.99 11.34; Cu50 5.08 7.55 11.31; Cu61 2.52 4.99 11.31; Cu62 2.43 7.63 11.44; Cu63 2.52 10.12 11.31; Cu65 3.83 6.24 12.88; F66 2.56 7.52 13.46"}, "run_times": ["search for an adatom's site with the learned potential PET-MAD and D3(BJ), 2 runs (66 atoms): 239 to 335 s each on 16 vCPUs (AMD EPYC, Intel Xeon).", "r²SCAN+rVV10 relaxation, with the learned potential PET-MAD choosing the steps, 6 runs (64 to 66 atoms): 87 to 225 s each on 16 vCPUs (AMD EPYC).", "r²SCAN+rVV10 single point, with a search for lower electronic states, 9 runs (64 to 66 atoms): 421 to 1,099 s each on 16 vCPUs (AMD EPYC, Intel Xeon).", "r²SCAN+rVV10 relaxations of a molecule in the DFT code, from several shapes and spins (2 atoms): 250 s on 8 vCPUs (AMD EPYC).", "search for the step's paths with the learned potential PET-MAD and D3(BJ) (66 atoms): 730 s on 16 vCPUs (AMD EPYC).", "starts for a second search with the learned potential PET-MAD and D3(BJ) (66 atoms): 168 s on 8 vCPUs (AMD EPYC).", "searches for saddles and their ends with a learned potential, and not DFT, 6 runs (66 atoms): 10 to 52 s each on one shared H100.", "single points on a second search's paths with the learned potential PET-MAD and D3(BJ) (66 atoms): 36 s on 4 vCPUs (AMD EPYC).", "r²SCAN+rVV10 search for saddles and their ends in the DFT code, with the learned potential PET-MAD choosing the steps (66 atoms): 2,689 s on 16 vCPUs (AMD EPYC).", "r²SCAN+rVV10 relaxation of a molecule in the DFT code, with the learned potential PET-MAD choosing the steps, 2 runs (2 atoms): 19 to 39 s each on 8 vCPUs (AMD EPYC).", "r²SCAN+rVV10 single point of a molecule in the DFT code, with a search for lower electronic states, 2 runs (2 atoms): 51 to 74 s each on 8 vCPUs (AMD EPYC, Intel Xeon).", "rev-vdW-DF2 single point of a molecule in the DFT code, with a search for lower electronic states (2 atoms): 31 s on 8 vCPUs (AMD EPYC).", "RPBE single point of a molecule in the DFT code, with a search for lower electronic states (2 atoms): 25 s on 8 vCPUs (AMD EPYC).", "rev-vdW-DF2 single point, with a search for lower electronic states, 2 runs (66 atoms): 385 to 421 s each on 16 vCPUs (AMD EPYC).", "RPBE single point, with a search for lower electronic states, 2 runs (66 atoms): 320 to 517 s each on 16 vCPUs (AMD EPYC, Intel Xeon).", "rev-vdW-DF2 single points on 3 structures in the DFT code, with a search for lower electronic states (66 atoms): 769 s on 16 vCPUs (AMD EPYC).", "RPBE single points on 3 structures in the DFT code, with a search for lower electronic states (66 atoms): 1,135 s on 16 vCPUs (AMD EPYC).", "r²SCAN+rVV10 force constants by finite differences in the DFT code, 4 runs (64 to 66 atoms): 1,885 to 2,374 s each on 16 vCPUs (AMD EPYC, Intel Xeon).", "r²SCAN+rVV10 force constants by finite differences in the DFT code (2 atoms): 65 s on 8 vCPUs (AMD EPYC).", "relaxations with a learned potential, and not DFT (66 atoms): 1 s on one shared H100.", "r²SCAN+rVV10 rough relaxation of a proposed saddle across its mode in the DFT code, with the learned potential PET-MAD choosing the steps, 3 runs (66 atoms): 100 to 110 s each on 16 vCPUs (AMD EPYC).", "r²SCAN+rVV10 rough relaxation of a proposed minimum in the DFT code, with the learned potential PET-MAD choosing the steps, 3 runs (66 atoms): 93 to 132 s each on 16 vCPUs (AMD EPYC)."]}